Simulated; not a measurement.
{"formula": "Cu2CdGeTe3Se", "space_group": "Cm", "property": "Seebeck coefficient against doping and temperature", "of": {"carriers": "electrons"}, "method": {"name": "Boltzmann equation at a constant relaxation time, on HSE06's bands with spin–orbit coupling, as our own script fitted them to its levels and r²SCAN's", "program": "The DFT code and BoltzTraP2 26.3.1", "known_error": "In our tests on five undoped semimetals at 300 K, it had the wrong sign in two, and missed the measured coefficients by 8 to 79 μV/K, while it gave another, Fe₂VAl, a false gap of about 1 eV. In later tests with the DFT code on ScAs and WSi₂, whose bands overlap by over 1 eV, it had the right signs, and missed their small coefficients by up to 7 μV/K. In our tests on 16 doped crystals with gaps under 1 eV in r²SCAN, it missed 66 measured coefficients by 20 μV/K in the median, and nine in ten by under 70."}, "notes": ["BoltzTraP2 interpolated the bands from 416 k-points that symmetry leaves distinct, and misses further points near the edges by about 2 meV.", "The undoped values hang on the gap, and the coefficient above all on the assumption that electrons and holes have the same relaxation time. At 300 K they hold only for a perfect crystal, since a real one's defects can outnumber so few carriers.", "Each mass is that of one parabolic band with as many electrons and the same conductivity or Seebeck coefficient. Those are of the electrons alone, and count the undoped crystal's own among them.", "The values without an axis are for grains of all orientations side by side. In so low a symmetry the axes are the conductivity's principal ones, which are found anew at each doping and temperature.", "While one sign of carrier conducts, the coefficient depends on how the relaxation time changes with energy, and not on its length. The second set of values has scattering in proportion to the density of states, which in doped crystals missed measurements by more, nearly always falling short, and sometimes had the wrong sign.", "Doping only moves the Fermi level in the static crystal's bands, which is crude at 10²¹ per cm³. Phonon drag and polarons are left out, and whether the crystal can be so doped or so heated isn't calculated.", "The remaining notes are on the crystal's structure and ground state.", "r²SCAN+rVV10 puts Cu's and Ag's filled d levels too high, so such a compound's gap is typically 0.6 to 1.1 eV too narrow, and can close.", "With spin–orbit coupling a gap in r²SCAN+rVV10 is usually too narrow, so it needn't be nearer the real one than the gap without."], "caution": "Some of these results are doubtful; see the notes after them.", "structure": {"cell": {"a": 8.552, "b": 8.569, "c": 7.204, "beta": 125.82}, "sites": [["Cu", "4b", 0, 0.2371, 0], ["Cd", "2a", 0.4844, 0, 0.4763], ["Ge", "2a", 0.0068, 0, 0.4819], ["Te", "2a", 0.628, 0, 0.2081], ["Te", "4b", 0.1345, 0.2369, 0.7635], ["Se", "2a", 0.0988, 0, 0.2198]], "relaxed_in": "r²SCAN+rVV10", "starting_structure": "a calculated one from the Open Quantum Materials Database"}, "values": {"net_doping_per_cm3": [1e+18, 1e+19, 1e+20, 1e+21], "seebeck_coefficient_microvolt_per_K": {"300 K": [-322, -148, -52, null], "600 K": [-418, -237, -100, null], "900 K": [-245, -295, -144, null]}, "seebeck_coefficient_with_scattering_by_density_of_states_microvolt_per_K": {"300 K": [-264, -97, -4, null], "600 K": [-350, -166, -27, null], "900 K": [-296, -213, -55, null]}, "seebeck_coefficient_by_axis_microvolt_per_K": {"best conducting": {"300 K": [-320, -146, -50, null], "600 K": [-416, -235, -98, null], "900 K": [-254, -293, -143, null]}, "second": {"300 K": [-317, -146, -56, null], "600 K": [-412, -234, -107, null], "900 K": [-206, -305, -154, null]}, "third": {"300 K": [-330, -153, -50, null], "600 K": [-427, -244, -96, null], "900 K": [-273, -286, -135, null]}}, "conductivity_over_relaxation_time_1e18_per_ohm_m_s": {"300 K": [0.12, 1.2, 10, null], "600 K": [0.12, 1.1, 9.7, null], "900 K": [0.23, 1.0, 8.8, null]}, "conductivity_over_relaxation_time_by_axis_1e18_per_ohm_m_s": {"best conducting": {"300 K": [0.15, 1.5, 13, null], "600 K": [0.15, 1.4, 12, null], "900 K": [0.29, 1.3, 11, null]}, "second": {"300 K": [0.11, 1.1, 9.2, null], "600 K": [0.1, 1.0, 8.9, null], "900 K": [0.22, 0.92, 8.2, null]}, "third": {"300 K": [0.093, 0.98, 9.0, null], "600 K": [0.098, 0.97, 8.4, null], "900 K": [0.2, 0.91, 7.4, null]}}, "undoped_seebeck_coefficient_microvolt_per_K": {"300 K": -230, "600 K": -166, "900 K": -122}, "undoped_seebeck_coefficient_with_scattering_by_density_of_states_microvolt_per_K": {"300 K": -579, "600 K": -369, "900 K": -268}, "undoped_seebeck_coefficient_by_axis_microvolt_per_K": {"best conducting": {"300 K": -56, "600 K": -133, "900 K": -119}, "second": {"300 K": -393, "600 K": -166, "900 K": -93}, "third": {"300 K": -347, "600 K": -216, "900 K": -158}}, "undoped_conductivity_over_relaxation_time_1e18_per_ohm_m_s": {"300 K": 3.6e-05, "600 K": 0.018, "900 K": 0.19}, "undoped_conductivity_over_relaxation_time_by_axis_1e18_per_ohm_m_s": {"best conducting": {"300 K": 4.9e-05, "600 K": 0.023, "900 K": 0.24}, "second": {"300 K": 3.3e-05, "600 K": 0.017, "900 K": 0.18}, "third": {"300 K": 2.7e-05, "600 K": 0.014, "900 K": 0.16}}, "undoped_carriers_of_each_sign_per_cm3": {"300 K": 190000000000000.0, "600 K": 1e+17, "900 K": 1.2e+18}, "fermi_level_above_the_conduction_band_bottom_eV": {"300 K": [-0.03, 0.06, 0.25, null], "600 K": [-0.12, 0.02, 0.23, null], "900 K": [-0.19, -0.05, 0.19, null]}, "conductivity_mass_in_electron_masses": {"300 K": [0.24, 0.24, 0.27, null], "600 K": [0.25, 0.25, 0.29, null], "900 K": [0.27, 0.28, 0.32, null]}, "seebeck_mass_in_electron_masses": {"300 K": [0.26, 0.28, 0.38, null], "600 K": [0.3, 0.31, 0.39, null], "900 K": [0.34, 0.35, 0.41, null]}, "highest_power_factor_over_relaxation_time_1e10_W_per_m_K2_s": {"300 K": 3.0, "600 K": 10, "900 K": 19}, "doping_at_that_power_factor_per_cm3": {"300 K": 2e+20, "600 K": 1e+20, "900 K": 2e+20}, "seebeck_coefficient_at_that_power_factor_microvolt_per_K": {"300 K": -45, "600 K": -86, "900 K": -117}, "with_a_coefficient_of_at_least_100_microvolt_per_K": {"highest_power_factor_over_relaxation_time_1e10_W_per_m_K2_s": {"300 K": 2.7, "600 K": 9.8}, "doping_at_that_power_factor_per_cm3": {"300 K": 2e+19, "600 K": 1e+20}, "seebeck_coefficient_at_that_power_factor_microvolt_per_K": {"300 K": -110, "600 K": -100}}, "gap_of_these_bands_eV": 0.52}, "ground_state": {"method": "r²SCAN+rVV10", "program": "dft", "energy_above_hull_meV_per_atom": 25, "magnetic_order": "none"}, "notes_on_the_results": {"notes": ["The bands are r²SCAN's, corrected by a fit to HSE06's own levels at 50 k-points. Near the edges the fit misses a point that is left out of it by about 7 meV, on average.", "The bands have a gap of 0.52 eV, against a gap of 0.02 eV in r²SCAN with spin–orbit coupling. HSE06 was made self-consistent on a thin k-mesh, which can widen a narrow gap by about 0.05 eV.", "Within 0.3 eV of their bottom, the conduction bands have minima at the zone-boundary point k = (1, 0, −0.5) (one valley), at Γ (one valley, 0.07 eV higher) and at the zone-boundary point k = (0, 1, 0) (one valley, 0.25 eV higher). Here k is in the reciprocal axes of the conventional cell. Valleys with a barrier of under 15 meV between them count as one.", "The undoped crystal's own electrons and holes change the coefficient by 10 μV/K or more up to 10¹⁸ per cm³ at 900 K, and the second set's often at heavier doping and lower temperature too. Those values hang on the gap, and on giving electrons and holes the same relaxation time.", "A null Seebeck coefficient at one doping is where the Fermi level would lie over 0.5 eV beyond the gap, which wasn't calculated.", "The highest power factor is sought among the dopings of 10¹⁷ to 10²¹ per cm³ that give the coefficient the carriers' own sign, and leave the Fermi level within 0.5 eV of the gap. At 300 and 600 K its coefficient is under 100 μV/K in size, so the carriers' own conduction of heat would leave a poor thermoelectric."]}, "run_times": {"this_property": ["r²SCAN single point, 2 runs (8 atoms): 20 s (48 k-points) and 30 s (180 k-points) on 4 vCPUs.", "r²SCAN single point with band energies (8 atoms, 5×5×5 k-mesh, bands at 172 k-points): 20 s on 16 vCPUs (AMD EPYC).", "r²SCAN single point with band energies (8 atoms, 5×5×5 k-mesh, bands at 10 k-points): 22 s on 4 vCPUs (AMD EPYC).", "r²SCAN+SOC single point with band energies, 10 runs (8 atoms, 100 k-points): from 24 s (bands at 4 k-points) to 75 s (bands at 105 k-points) on 16 vCPUs (AMD EPYC), summing to 7.5 min.", "Gaussian-process model of a hybrid's correction to the bands, 4 runs: 2 to 3 s each on 4 vCPUs (AMD EPYC), summing to 9 s.", "HSE06+SOC single point with band energies, 3 runs (8 atoms, 16 k-points, light settings): from 4.2 min to 4.5 min (both of those: bands at 12 k-points) on 16 vCPUs, summing to 13 min.", "BoltzTraP2, band interpolation and Boltzmann transport (8 atoms, 8 bands, 416 irreducible k-points): 24 s on 4 vCPUs (AMD EPYC).", "BoltzTraP2, band interpolation and search for valleys (8 atoms, 8 bands, 416 irreducible k-points): 22 s on 4 vCPUs (AMD EPYC).", "Together these used 5.8 vCPU-hours."]}}